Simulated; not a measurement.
{"formula": "KZnBe3F9", "space_group": "P-6c2", "property": "surface energy and band edges", "of": {"face": "(1 0 -1 1)", "terminations": ["F, with F at 0.31 Å and Be2F3 at 0.45 Å beneath it as cut", "K, with 3 F at 0.16 Å beneath it as cut"]}, "method": {"name": "r²SCAN on a slab", "program": "dft"}, "notes": ["The cut breaks 12.3 K–F (2.71 to 3.44 Å), 4.1 Be–F (1.53 to 1.58 Å) and 2.7 Zn–F (2.02 Å) bonds per nm², for the two new faces together.", "The slab's two sides differ, so its energy and stress are their means, and any pair of numbers is in the order of the terminations.", "The slab is bare and stoichiometric. A learned potential (PET-OMat) chose its cut.", "The remaining notes are on the crystal's structure and ground state.", "The gap of a halide in r²SCAN is typically 25 to 35% too narrow, by our tests."], "caution": "Some of these results are doubtful; see the notes after them.", "structure": {"cell": {"a": 6.566, "c": 9.635}, "sites": [["K", "2a", 0, 0, 0], ["Zn", "2c", "1/3", "2/3", 0], ["Be", "6k", 0.4475, 0.0555, 0.25], ["F", "6k", 0.4237, 0.2833, 0.25], ["F", "12l", 0.0822, 0.4094, 0.1182]], "relaxed_in": "r²SCAN", "starting_structure": "a measured one from the Crystallography Open Database", "slab": {"atoms": 140, "thickness_A": 24.5, "surface_cell": {"a": 6.57, "b": 11.66, "gamma": 73.6}}}, "values": {"mean_surface_energy_J_per_m2": null, "ionisation_energy_eV": null, "electron_affinity_eV": null}, "ground_state": {"method": "r²SCAN", "program": "dft", "energy_above_hull_meV_per_atom": 0, "magnetic_order": "none"}, "notes_on_the_results": {"notes": ["As cut, the slab has an electric field inside, from a polar cut or from charge that passes between its sides, and it wasn't relaxed. Another termination of this face needn't have one. Such a field tilts a slab's levels, and makes its energy depend on its thickness. So its figures are unreliable, and none is given as a value."], "on_the_method": {"known_error": "None applies, since it gives no value."}}, "run_times": {"this_property": ["The learned potential PET-OMat, first guess at the structure, which DFT may not use (28 atoms): 14 s on 4 vCPUs (AMD EPYC).", "The learned potential PET-OMat, screening and relaxations of candidate slabs, 7 runs: from 96 s (at most 128 atoms, 1 face) to 8.6 min (at most 128 atoms, 9 faces) on 16 vCPUs, summing to 31 min.", "r²SCAN single point, 21 runs: from 25 s (56 atoms, 24 k-points) to 33 min (168 atoms, 25 k-points, cell with vacuum) on 16 vCPUs, summing to 83 min.", "r²SCAN single point, 5 runs (28 atoms): from 34 s (48 k-points) to 49 s (56 k-points) on 4 vCPUs (Intel Xeon), summing to 3.5 min.", "r²SCAN relaxation in a fixed cell, 5 runs (cell with vacuum): from 60 s (112 atoms, 4 k-points, 6 steps) to 2.7 min (168 atoms, 4 k-points, 8 steps) on 16 vCPUs, summing to 9.1 min.", "r²SCAN single point with band energies, 2 runs (168 atoms, 6 k-points, bands at 12 k-points, cell with vacuum): 4.2 to 6.0 min each on 16 vCPUs (Intel Xeon).", "r²SCAN single point with band energies, 2 runs (28 atoms, bands at 1 k-point): 12 s (18 k-points) and 16 s (48 k-points) on 4 vCPUs (Intel Xeon).", "HSE06 single point with band energies (28 atoms, 18 k-points, bands at 1 k-point): 26 s on 16 vCPUs (Intel Xeon).", "HSE06 single point, 2 runs (112 atoms, 4 k-points, cell with vacuum): 3.6 to 5.3 min each on 16 vCPUs (Intel Xeon).", "Together these used 38 vCPU-hours.", "These runs were for 9 cuts of its faces together."]}}